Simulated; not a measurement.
{"formula": "Pb2O3", "space_group": "Cmcm", "property": "spin–orbit splittings at the band edges", "method": {"name": "r²SCAN with spin–orbit coupling", "program": "dft", "known_error": "In our tests on 11 semiconductors with no atom heavier than tellurium, r²SCAN's split-off energies were typically 5% under the measured ones (in Carrier and Wei, arXiv:cond-mat/0403409), while its gaps are usually too narrow, and its spin splittings have had only one test against measurement (Sakano et al., arXiv:1205.3005)."}, "notes": ["The bands, and so the gap, were made self-consistent with spin–orbit coupling, with no atom moved.", "The crystal has an inversion, which with time reversal keeps every level twofold, so no band's spins are split.", "Coordinates of k are in the reciprocal axes of the conventional cell.", "The remaining notes are on the crystal's structure and ground state.", "The gap in r²SCAN+rVV10 is typically 20 to 30% too narrow, by our tests."], "caution": "The crystal's structure or ground state is in some doubt; see the notes after the results.", "values": {"r²SCAN_gap_without_the_coupling_eV": 1.28, "r²SCAN_gap_with_the_coupling_eV": 1.27, "valence_top_at": "near k = (0.18, 0.01, 0)", "conduction_bottom_at": "zone-boundary point k = (0, 1, 0)", "valence_spin_splitting_meV": 0, "valence_spin_splitting_coefficient_α_eV_Å": 0, "conduction_spin_splitting_meV": 0, "conduction_spin_splitting_coefficient_α_eV_Å": 0}, "structure": {"cell": {"a": 3.341, "b": 11.045, "c": 8.15}, "sites": [["Pb", "4a", 0, 0, 0], ["Pb", "4c", 0, 0.2707, 0.25], ["O", "4c", 0, 0.9247, 0.25], ["O", "8f", 0, 0.3729, 0.5358]], "relaxed_in": "r²SCAN+rVV10", "starting_structure": "a calculated one from the Alexandria database"}, "ground_state": {"method": "r²SCAN+rVV10", "program": "dft", "energy_above_hull_meV_per_atom": 16, "magnetic_order": "none"}, "notes_on_the_results": {"notes": ["Without the coupling, neither edge is a threefold level that lies clear of the other bands, so no split-off energy is given.", "The remaining notes are on the crystal's structure and ground state.", "The crystal lies 16 meV per atom above another structure of this formula, one from the Materials Project in space group P2_1/c."]}, "run_times": {"this_property": ["r²SCAN single point, 2 runs (10 atoms): 6 s (81 k-points) and 12 s (288 k-points) on 4 vCPUs (AMD EPYC).", "r²SCAN single point with band energies, 2 runs (10 atoms, 81 k-points): 7 s (bands at 15 k-points) and 13 s (bands at 102 k-points) on 4 vCPUs (AMD EPYC).", "r²SCAN+SOC single point with band energies (10 atoms, 81 k-points, with a search for the band edges over many further k-points): 8 s on 16 vCPUs (AMD EPYC).", "Together these used 4.7 vCPU-minutes."]}}